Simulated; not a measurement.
{"material": "amorphous SiO₂/largely crystalline HfO₂ with an oxide layer of 75% Eu and 25% Rb", "family": "dipole layers between amorphous silica and largely crystalline hafnia", "design": {"dopant": "Rb", "codopant": "Eu", "share": 75}, "added_cations_1e14_per_cm2": {"Eu": 5.44, "Rb": 1.81}, "method": "Learned potentials made this structure. NEP89 quenched the two films, and PET-MAD relaxed them, and then, with every mass set to 25 u, melted the middle of the stack at 5000 K, held it at 3200 K for 4.5 ps, cooled it to 1400 K in 9 ps and then to 100 K, and relaxed it. r²SCAN in VASP at 420 eV (PAW, Γ point, dipole correction) then relaxed it for up to 12 steps, towards 0.12 eV/Å. Atoms tagged 0 stayed where the potentials put them, and those tagged 2 moved as one body. A threshold shift is the vacuum step of a blank, which is the same stack with a layer of HfO₂, less this stack's. The learned potential is poor for open 4f shells, so it melted Y in place of Eu, and only the DFT relaxation tells the two apart. There Eu is trivalent, with its 4f electrons held in the core, so their levels are left out of the gap. Our DFT code has no PAW file of Eu, Gd or Yb with 4f in the core, so VASP calculated these cells. The undoped ones are our DFT code's.", "check_against_measurements": "This method missed its check: for six elements, differences between mean shifts were 0.32 V off, where 0.25 was allowed and predicting no change gives 0.44. That supports a large change's direction, and not its size. The other quantities are unchecked. No measured shift was compared for Eu. No measured shift was compared for Rb.", "limits": "There is no silicon channel, gate metal or fixed charge, and the layer was put at the interface by hand. The potentials have no explicit long-range electrostatics. PET-MAD's energies favour large dipoles more than r²SCAN's do, so it probably exaggerates differences between layers. The slab's free faces can set its gap. The melt's height is fixed by an assumed volume for each oxide, which the added thickness mostly repeats.", "note": "This is one small glass. Its step scatters from glass to glass by 0.6 to 1.2 V, depending on the layer, so only the mean of many is a prediction. A state's shares are of its weight inside VASP's PAW spheres, and another division would give other shares.", "zero_of_the_shifts": "The blank only adds HfO₂ to HfO₂, which should shift nothing, yet its vacuum step lies 0.26 ± 0.05 V from that of the stack with no layer, for an unknown cause. So the zero of these shifts is unsure by about that much, and those from the blank were mostly more negative than the measured ones.", "threshold_shift_of_all_cells_V": {"mean": -0.809, "standard_error": 0.083, "cells": 127, "mean_from_the_stack_with_no_layer": -0.547}, "r2SCAN": {"vacuum_step_hafnia_less_silica_eV": -0.079, "slab_gap_eV": 3.982, "highest_filled_state_shares": {"O": 0.96, "Si": 0.0, "Hf": 0.01, "Eu": 0.02, "Rb": 0.0}, "lowest_empty_state_shares": {"O": 0.56, "Si": 0.39, "Hf": 0.01, "Eu": 0.04, "Rb": 0.01}, "threshold_shift_V": -1.446, "largest_force_left_eV_per_angstrom": 0.112, "dopants": {"Eu": {"effective_coordination_number": 5.64, "oxygen_bond_angstrom": 2.3, "share_of_its_oxygens_on_Si": 0.47, "share_of_its_oxygens_on_Hf": 0.63}, "Rb": {"effective_coordination_number": 6.61, "oxygen_bond_angstrom": 3.043, "share_of_its_oxygens_on_Si": 0.85, "share_of_its_oxygens_on_Hf": 0.15}}, "Si_O_Si_bridges": 40, "oxygens_on_one_Si": 15, "O_O_bonds": 0}, "structure_from_the_learned_potentials": {"cell_angstrom": [10.5, 10.5, 29.0], "elements": "O Si Si O O O Si O O O O Si O Si Si O Si Si O O O Si Si O O O O O O O O O Si O O O Si Si O O O Si O O O O Si O Si O Si O O O O Si O O Si Si O O Si Si O O Si O Si O O O Hf O O Hf O O Hf O O O Hf Hf Hf O O Hf O O Hf O O Hf O O O Hf O O O O O O Hf Hf O O O O O O O O O O O Hf Hf O O O O O O Hf Hf O O Hf O O Hf Hf Hf O O O O Hf O Hf Hf Hf O Eu Eu O O O O O Eu O O Eu Rb Eu Rb O Eu O", "tags": "110111100111101011111011101101111001010000000011000001100111110010010000122122112221122122111222111111122111211212221221112122122211222221111221111111111111111111", "positions_angstrom": [[1.575, 2.851, 9.655], [1.787, 8.149, 9.233], [0.545, 3.571, 8.64], [3.325, 2.946, 11.925], [10.047, 4.419, 9.612], [1.168, 1.591, 12.011], [5.526, 3.54, 15.762], [4.433, 6.752, 5.054], [5.133, 9.379, 5.55], [8.599, 9.079, 9.98], [4.856, 5.465, 9.302], [8.674, 4.856, 10.291], [9.26, 8.76, 14.71], [8.955, 9.348, 6.69], [8.802, 9.174, 13.198], [5.259, 4.156, 5.11], [9.415, 7.87, 10.61], [9.932, 9.198, 16.12], [9.095, 7.835, 12.177], [4.665, 0.642, 10.275], [6.165, 7.204, 13.94], [8.358, 6.497, 7.944], [4.174, 9.579, 10.695], [9.16, 2.268, 12.564], [2.66, 8.984, 18.318], [4.256, 7.725, 7.491], [8.729, 6.547, 9.623], [8.587, 4.985, 11.817], [6.817, 6.023, 7.867], [5.102, 2.353, 14.734], [7.325, 9.771, 13.203], [8.276, 5.291, 14.396], [5.798, 0.014, 9.255], [9.848, 2.943, 7.666], [9.446, 10.3, 7.904], [2.089, 6.204, 18.461], [4.066, 5.213, 5.488], [1.835, 2.986, 11.33], [5.896, 3.523, 7.52], [5.955, 1.586, 5.594], [10.474, 4.151, 5.377], [6.244, 3.152, 5.974], [1.408, 8.662, 7.727], [2.59, 8.597, 5.486], [10.284, 9.016, 5.765], [8.441, 7.936, 7.264], [6.873, 6.064, 14.812], [9.759, 0.968, 10.295], [6.064, 0.06, 6.208], [7.864, 3.404, 5.787], [1.165, 8.214, 6.194], [2.559, 4.74, 5.04], [1.379, 4.453, 7.543], [7.286, 0.649, 9.425], [4.191, 9.21, 12.226], [1.242, 4.994, 5.992], [0.971, 6.608, 6.023], [2.555, 6.699, 9.144], [10.088, 1.157, 11.92], [8.81, 0.066, 9.385], [5.465, 8.984, 9.784], [7.292, 4.246, 9.632], [9.262, 3.897, 6.452], [3.867, 6.323, 8.28], [2.747, 9.197, 9.986], [5.434, 0.229, 7.708], [4.122, 8.143, 5.893], [0.459, 7.871, 10.145], [6.134, 4.733, 8.581], [9.126, 5.378, 7.094], [7.634, 10.082, 6.051], [3.843, 5.244, 7.087], [1.93, 4.734, 19.882], [5.591, 7.655, 22.143], [5.59, 10.378, 21.95], [0.265, 2.146, 17.095], [9.09, 7.654, 22.142], [7.342, 5.168, 23.905], [0.312, 7.26, 18.225], [10.146, 3.207, 15.564], [9.093, 10.378, 21.95], [0.34, 2.728, 23.955], [9.091, 3.875, 23.532], [9.155, 4.783, 19.891], [7.513, 2.287, 18.379], [3.84, 5.169, 23.905], [9.089, 2.404, 22.142], [3.902, 7.301, 18.285], [3.84, 7.977, 23.957], [7.34, 2.727, 23.96], [9.176, 10.275, 19.753], [1.72, 3.614, 17.879], [0.433, 5.896, 16.537], [9.092, 9.124, 23.533], [0.341, 7.977, 23.956], [0.342, 10.419, 23.907], [1.028, 4.231, 11.938], [2.32, 5.114, 16.422], [3.808, 0.64, 20.173], [7.521, 9.164, 19.799], [7.29, 6.244, 20.339], [9.089, 0.999, 18.129], [0.253, 8.944, 19.521], [0.34, 5.169, 23.905], [2.091, 3.874, 23.531], [2.19, 10.068, 16.517], [3.908, 6.412, 20.3], [3.522, 6.709, 16.433], [7.34, 10.417, 23.907], [7.427, 1.134, 20.251], [5.532, 6.058, 18.27], [9.092, 5.128, 21.947], [3.827, 3.771, 19.757], [2.092, 10.377, 21.95], [5.591, 5.129, 21.949], [5.591, 2.404, 22.144], [9.097, 8.684, 17.418], [5.591, 3.875, 23.532], [7.34, 6.54, 22.431], [4.224, 3.79, 16.738], [5.702, 1.26, 18.284], [0.314, 3.728, 20.256], [2.091, 2.403, 22.142], [7.204, 3.778, 19.678], [3.841, 2.728, 23.958], [3.84, 1.288, 22.433], [5.537, 5.002, 19.906], [7.341, 7.976, 23.959], [2.09, 5.128, 21.948], [2.091, 9.124, 23.532], [9.28, 3.484, 18.142], [3.712, 9.781, 15.359], [0.34, 6.539, 22.43], [5.592, 9.125, 23.533], [0.339, 1.289, 22.432], [2.09, 7.655, 22.14], [3.841, 10.418, 23.908], [0.316, 6.268, 20.239], [1.795, 0.867, 18.233], [1.905, 10.202, 19.852], [6.888, 3.282, 16.667], [7.34, 1.289, 22.433], [3.84, 6.54, 22.431], [5.76, 10.344, 19.746], [7.301, 6.57, 16.298], [3.591, 2.254, 18.179], [9.902, 4.12, 13.377], [2.307, 4.355, 14.623], [5.746, 4.86, 14.837], [5.315, 8.776, 18.558], [0.048, 0.212, 16.087], [9.924, 10.205, 12.606], [3.022, 2.416, 14.145], [0.879, 8.451, 16.428], [2.166, 1.602, 15.987], [5.374, 9.144, 14.018], [6.364, 2.407, 12.126], [8.952, 4.939, 16.485], [3.663, 5.856, 12.617], [0.333, 0.889, 20.391], [7.249, 7.504, 18.35], [9.098, 6.175, 18.393]]}, "structure_after_r2SCAN": {"cell_angstrom": [10.5, 10.5, 29.0], "elements": "O Si Si O O O Si O O O O Si O Si Si O Si Si O O O Si Si O O O O O O O O O Si O O O Si Si O O O Si O O O O Si O Si O Si O O O O Si O O Si Si O O Si Si O O Si O Si O O O Hf O O Hf O O Hf O O O Hf Hf Hf O O Hf O O Hf O O Hf O O O Hf O O O O O O Hf Hf O O O O O O O O O O O Hf Hf O O O O O O Hf Hf O O Hf O O Hf Hf Hf O O O O Hf O Hf Hf Hf O Eu Eu O O O O O Eu O O Eu Rb Eu Rb O Eu O", "tags": "110111100111101011111011101101111001010000000011000001100111110010010000122122112221122122111222111111122111211212221221112122122211222221111221111111111111111111", "positions_angstrom": [[1.526, 2.738, 9.611], [1.786, 8.155, 9.228], [0.545, 3.571, 8.64], [3.279, 2.794, 11.879], [10.056, 4.45, 9.563], [1.119, 1.487, 12.039], [5.265, 3.007, 15.559], [4.433, 6.752, 5.054], [5.133, 9.379, 5.55], [8.545, 9.019, 9.918], [4.853, 5.462, 9.293], [8.696, 4.831, 10.291], [9.053, 8.349, 14.59], [8.955, 9.348, 6.69], [8.723, 8.99, 13.133], [5.259, 4.156, 5.11], [9.392, 7.826, 10.538], [9.692, 8.654, 16.036], [9.07, 7.725, 12.085], [4.623, 0.686, 10.237], [5.874, 6.798, 13.758], [8.358, 6.497, 7.944], [4.13, 9.641, 10.708], [9.1, 2.153, 12.523], [2.346, 8.389, 18.212], [4.256, 7.725, 7.491], [8.731, 6.52, 9.595], [8.678, 4.961, 11.812], [6.817, 6.023, 7.867], [5.01, 1.765, 14.536], [7.242, 9.56, 13.116], [7.95, 4.831, 14.234], [5.778, 0.03, 9.265], [9.848, 2.943, 7.666], [9.446, 10.3, 7.904], [1.748, 5.611, 18.301], [4.066, 5.213, 5.488], [1.799, 2.874, 11.28], [5.896, 3.523, 7.52], [5.955, 1.586, 5.594], [10.474, 4.151, 5.377], [6.244, 3.152, 5.974], [1.408, 8.662, 7.727], [2.59, 8.597, 5.486], [10.284, 9.016, 5.765], [8.441, 7.936, 7.264], [6.562, 5.626, 14.626], [9.773, 0.835, 10.323], [6.064, 0.06, 6.208], [7.864, 3.404, 5.787], [1.165, 8.214, 6.194], [2.559, 4.74, 5.04], [1.379, 4.453, 7.543], [7.278, 0.638, 9.428], [4.09, 9.343, 12.254], [1.242, 4.994, 5.992], [0.971, 6.608, 6.023], [2.551, 6.706, 9.13], [10.038, 1.02, 11.948], [8.787, 0.022, 9.38], [5.434, 9.014, 9.834], [7.299, 4.25, 9.63], [9.262, 3.897, 6.452], [3.867, 6.323, 8.28], [2.726, 9.214, 9.982], [5.434, 0.229, 7.708], [4.122, 8.143, 5.893], [0.438, 7.878, 10.095], [6.134, 4.733, 8.581], [9.126, 5.378, 7.094], [7.634, 10.082, 6.051], [3.843, 5.244, 7.087], [1.636, 4.146, 19.735], [5.277, 7.028, 21.988], [5.276, 9.752, 21.794], [-0.051, 1.572, 17.015], [8.776, 7.028, 21.986], [7.028, 4.542, 23.749], [-0.024, 6.668, 18.099], [9.839, 2.628, 15.518], [8.779, 9.751, 21.795], [0.026, 2.101, 23.799], [8.776, 3.249, 23.376], [8.861, 4.16, 19.764], [7.196, 1.67, 18.283], [3.525, 4.543, 23.749], [8.774, 1.778, 21.986], [3.56, 6.686, 18.139], [3.526, 7.351, 23.801], [7.026, 2.1, 23.804], [8.875, 9.689, 19.634], [1.405, 3.049, 17.731], [0.063, 5.349, 16.358], [8.778, 8.498, 23.378], [0.027, 7.35, 23.8], [0.027, 9.793, 23.751], [0.992, 4.149, 11.793], [1.913, 4.543, 16.3], [3.503, 0.042, 20.03], [7.204, 8.618, 19.677], [6.95, 5.644, 20.198], [8.75, 0.387, 18.002], [-0.063, 8.359, 19.367], [0.025, 4.543, 23.749], [1.777, 3.248, 23.376], [1.916, 9.503, 16.43], [3.571, 5.804, 20.143], [3.156, 6.088, 16.285], [7.026, 9.791, 23.751], [7.115, 0.565, 20.115], [5.172, 5.432, 18.104], [8.778, 4.502, 21.792], [3.536, 3.207, 19.541], [1.777, 9.751, 21.794], [5.277, 4.502, 21.793], [5.277, 1.777, 21.988], [8.836, 8.063, 17.278], [5.277, 3.249, 23.376], [7.026, 5.913, 22.275], [3.808, 3.166, 16.323], [5.44, 0.609, 18.117], [0.028, 3.137, 20.102], [1.777, 1.777, 21.986], [6.874, 3.196, 19.525], [3.526, 2.101, 23.802], [3.526, 0.662, 22.277], [5.229, 4.417, 19.763], [7.027, 7.35, 23.803], [1.776, 4.502, 21.793], [1.777, 8.498, 23.377], [8.96, 2.85, 18.062], [3.528, 9.283, 15.401], [0.026, 5.912, 22.275], [5.277, 8.499, 23.378], [0.025, 0.662, 22.276], [1.776, 7.029, 21.984], [3.526, 9.792, 23.752], [0.011, 5.661, 20.092], [1.488, 0.282, 18.112], [1.599, 9.611, 19.715], [6.519, 2.768, 16.601], [7.026, 0.663, 22.277], [3.526, 5.913, 22.275], [5.445, 9.742, 19.623], [6.93, 6.111, 16.126], [3.323, 1.638, 17.965], [9.968, 3.966, 13.422], [1.748, 3.838, 14.467], [5.468, 4.363, 14.661], [4.941, 8.165, 18.513], [-0.211, -0.333, 16.048], [9.87, 10.079, 12.676], [2.825, 1.927, 14.061], [0.627, 7.883, 16.293], [1.895, 1.024, 15.876], [5.294, 8.896, 14.019], [6.327, 2.527, 12.151], [8.526, 4.331, 16.375], [3.346, 5.624, 12.8], [0.023, 0.286, 20.243], [6.916, 6.931, 18.235], [8.791, 5.564, 18.286]]}, "run_times": ["melt and quench of 2 cells with the learned potential PET-MAD, 64 runs (162 atoms): 2,958 to 5,435 s each on 4 vCPUs (AMD EPYC, Intel Xeon).", "r²SCAN relaxation in VASP, 127 runs (162 atoms): 1,085 to 6,194 s each on 16 vCPUs (AMD EPYC, Intel Xeon).", "HSE06 single point in VASP, 4 runs (162 atoms): 1,265 to 1,934 s each on 16 vCPUs (AMD EPYC, Intel Xeon)."]}